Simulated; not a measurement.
{"formula": "C7H4O3Pb", "space_group": "P2_1/c", "property": "Bader charges", "method": {"name": "r²SCAN+rVV10, with Bader's analysis of the density", "program": "our DFT code", "known_error": "In our tests on over 100 crystals, our DFT code's and VASP's mean charges of an element differed by 0.01 e in the median, and by about 0.3 e at most, in perchlorates, where our DFT code's match a calculation with all the electrons."}, "notes": ["Sites are numbered by element in the order of the structure's list, and are given only where an element's atoms differ by 0.05 e or more.", "A Bader charge is not an oxidation state: in a salt it's usually smaller, and in an alloy it also counts how the atoms share the space.", "Our own script averages the atoms' charges, and gives any maximum of the density on a bond between two like atoms of a non-metal or metalloid to those atoms.", "The values leave out spin–orbit coupling.", "The remaining notes are on the crystal's structure and ground state.", "The gap in r²SCAN+rVV10 is typically 20 to 30% too narrow, by our tests."], "values": {"mean_charges_e": {"Pb": 1.48, "H": 0.05, "C": 0.3, "O": -1.26}, "charges_of_unlike_sites_e": {"C1": -0.04, "C2": -0.05, "C3": 0.67, "C4": -0.05, "C5": -0.04, "C6": 1.69, "C7": -0.06}, "mean_basin_volumes_Å3": {"Pb": 25.7, "H": 6.9, "C": 9.6, "O": 14.5}}, "structure": {"cell": {"a": 5.662, "b": 18.316, "c": 6.898, "beta": 111.57}, "sites": [["Pb", "4e", 0.1577, 0.0484, 0.324], ["H", "4e", 0.0666, 0.7589, 0.5191], ["H", "4e", 0.2477, 0.6671, 0.798], ["H", "4e", 0.3361, 0.6576, 0.3558], ["H", "4e", 0.3895, 0.2537, 0.2087], ["C", "4e", 0.0476, 0.666, 0.6999], ["C", "4e", 0.0545, 0.217, 0.9562], ["C", "4e", 0.1025, 0.1108, 0.762], ["C", "4e", 0.3113, 0.2143, 0.0841], ["C", "4e", 0.3653, 0.1096, 0.8875], ["C", "4e", 0.4576, 0.5562, 0.6475], ["C", "4e", 0.4632, 0.1606, 0.0488], ["O", "4e", -0.0065, 0.0622, 0.6129], ["O", "4e", 0.2551, 0.539, 0.5033], ["O", "4e", 0.4893, 0.0296, 0.6694]], "relaxed_in": "r²SCAN+rVV10", "starting_structure": "a measured one from the Crystallography Open Database"}, "ground_state": {"method": "r²SCAN+rVV10", "program": "our DFT code", "energy_above_hull_meV_per_atom": 166, "magnetic_order": "none"}, "notes_on_the_results": {"notes": ["The remaining notes are on the crystal's structure and ground state.", "Its volume ends 5% smaller than in the measured structure from which it began. The calculation leaves out thermal and zero-point expansion."]}, "run_times": {"this_property": ["Our DFT code, r²SCAN+rVV10 single point with Bader charges (60 atoms, 54 k-points): 63 s on 16 vCPUs (Intel Xeon)."]}}